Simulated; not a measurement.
{"formula": "LiLa2NpS6", "space_group": "P2_1/c", "property": "effective masses", "method": {"name": "r²SCAN without spin–orbit coupling or phonons, as the bare bands' conductivity masses, averaged over each edge's carriers at 300 K", "program": "The DFT code and BoltzTraP2 26.3.1"}, "notes": ["A carrier's mass is the harmonic mean over directions.", "The distance to the next band is the least at one k-point, among the states within 0.1 eV of the edge.", "The masses are averaged over magnetic domains.", "The moments are held in their order, which a real crystal may have lost at 300 K. Another order, even of nearly the same energy, can halve or double a heavy mass.", "In reality an actinide's 5f bands are much changed by spin–orbit coupling and by correlation, which are left out, so the figures for any edge that is made of them are only a rough guide.", "The remaining notes are on the crystal's structure and ground state.", "A partly filled 5f shell has several states in r²SCAN, and a calculation can end in one that is up to 0.1 eV per atom above the lowest, with another gap and another ranking of the magnetic orders.", "The ground state's moments on neptunium are the spins alone, without the orbital moments that spin–orbit coupling brings. The real moments on neptunium, and their order, may be quite different, or they may vanish.", "r²SCAN puts the filled 5f levels of neptunium too high and the empty ones too low, so the real gap may be much wider than r²SCAN's.", "r²SCAN can choose the wrong magnetic order, or give one to a crystal that really has none."], "caution": "Some of these results are doubtful; see the notes after them.", "structure": {"cell": {"a": 6.699, "b": 7.345, "c": 11.487, "beta": 123.41}, "sites": [["Li", "2a", 0, 0, 0], ["La", "4e", 0.211, 0.0937, 0.7464], ["Np", "2d", 0.5, 0, 0.5], ["S", "4e", 0.1257, 0.1814, 0.4432], ["S", "4e", 0.2574, 0.6925, 0.437], ["S", "4e", 0.3758, 0.0393, 0.2471]], "relaxed_in": "r²SCAN", "starting_structure": "a calculated one from the Alexandria database"}, "values": {"electron_mass_mₑ": 6.2, "electron_masses_by_direction_mₑ": {"at 14° from c": 3.7, "along b": 6.5, "at 14° from the normal to the bc plane": 17}, "electron_density_of_states_mass_mₑ": 5.9, "effective_density_of_conduction_states_at_300_K_per_cm3": 3.6e+20, "distance_to_the_next_conduction_band_of_its_spin_eV": 0.0, "hole_mass_mₑ": 17, "hole_masses_by_direction_mₑ": {"at 6° from the normal to the ab plane": 12, "along b": 16, "at 6° from a": 32}, "hole_density_of_states_mass_mₑ": 8.9, "effective_density_of_valence_states_at_300_K_per_cm3": 6.6e+20, "distance_to_the_next_valence_band_of_its_spin_eV": 0.0}, "ground_state": {"method": "r²SCAN", "program": "dft", "energy_above_hull_meV_per_atom": 85, "magnetic_order": "antiferromagnetic", "kind_of_order_is_decided_in_this_method": false}, "notes_on_the_results": {"notes": ["The gap of these bands, 0.84 eV, is well under HSE06's, 1.81, so their edges may be other states than the real ones, or have other shapes.", "The magnetic cell is twice as large as the crystal's primitive cell. That folds the bands, so the next band can be the same one, brought from another wavevector.", "The remaining notes are on the crystal's structure and ground state.", "The magnetic order is undecided, since the lowest states are too close to rank with confidence.", "The gap depends on the order: in r²SCAN and on the same k-points, another state, with a net moment of 2.0 μB per formula unit, has a gap that is 0.18 eV narrower."], "on_the_method": {"known_error": "We have no test on magnets or on bands as narrow as its electrons' and holes', whose masses depend strongly on the functional, and whose real carriers often hop as small polarons."}}, "run_times": {"this_property": ["r²SCAN single point with band energies, 8 runs (40 atoms, 45 k-points, spin-polarised): from 4.4 min (bands at 28 k-points) to 25 min (bands at 131 k-points) on 16 vCPUs, summing to 1.8 h.", "BoltzTraP2, band interpolation and Boltzmann transport (40 atoms, 28 bands, 472 irreducible k-points): 8 s on 4 vCPUs (AMD EPYC).", "Together these used 28 vCPU-hours."]}}